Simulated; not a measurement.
{"formula": "GaAl2P3", "space_group": "Cc", "property": "relaxed structure and formation energy", "method": {"name": "r²SCAN", "program": "dft", "known_error": "On compounds other than oxides and halides in our tests, it missed measured formation enthalpies by 0.06 eV per atom and volumes by 1.6% on average. Its competing phases and elements may have used one too. Put on one zero, their energies agreed within 0.13 meV per atom in nine of ten, but about one magnetic run in fifty ended in another state."}, "notes": ["A learned potential took the relaxation's first steps, and DFT finished it. No distortion of lower symmetry was looked for, except any that an order of spins or orbitals brings, so the crystal may be unstable against one.", "The hull is built from a list of measured and predicted phases of these elements, in the same method. Most of those were relaxed by a learned potential and then loosely by DFT, which in a few left the potential's cell as it was.", "A label such as Al1 counts that element's sites, in the structure's order.", "Our list of phases has no other structure of this formula, so none was compared.", "The gap in r²SCAN is typically 20 to 30% too narrow, by our tests."], "structure": {"cell": {"a": 6.702, "b": 11.606, "c": 6.701, "beta": 109.48}, "sites": [["Ga", "4a", 0, 0.083, 0], ["Al", "4a", 0.0002, 0.2499, 0.5001], ["Al", "4a", 0.4996, 0.0834, 0.5], ["P", "4a", 0.3749, 0.4168, 0.1252], ["P", "4a", 0.3752, 0.2503, 0.6251], ["P", "4a", 0.3749, 0.0834, 0.125]], "relaxed_in": "r²SCAN", "before_relaxation": {"source": "a calculated one from the Alexandria database", "space_group": "Cc", "cell": {"a": 6.742, "b": 11.677, "c": 6.742, "beta": 109.49}, "sites": [["Ga", "4a", 0, 0.0834, 0], ["Al", "4a", 0.0001, 0.2499, 0.5002], ["Al", "4a", 0.4997, 0.0832, 0.5004], ["P", "4a", 0.3744, 0.4165, 0.1245], ["P", "4a", 0.3748, 0.2496, 0.6256], ["P", "4a", 0.3758, 0.0835, 0.1257]]}}, "values": {"formation_energy_eV_per_atom": -0.669, "energy_above_hull_meV_per_atom": 3, "cohesive_energy_eV_per_atom": 4.03, "band_gap_eV": 1.92, "gap_is_direct": false, "least_direct_gap_eV": 2.25, "density_g_per_cm3": 2.93, "volume_Å3_per_atom": 20.47, "magnetic_order": "none", "dimensions_of_bonding": 3, "is_polar": true, "nearest_neighbours_Å": {"Al–P": 2.37, "Ga–P": 2.37}, "neighbours": {"Ga": "4 P at 2.37 Å [GaP₄ tetrahedron]", "Al1": "4 P at 2.37 Å [AlP₄ tetrahedron]", "Al2": "4 P at 2.37 Å [AlP₄ tetrahedron]", "P1": "2 Ga at 2.37 Å and 2 Al at 2.37 Å", "P2": "3 Al at 2.37 Å and 1 Ga at 2.37 Å", "P3": "1 Ga at 2.37 Å and 3 Al at 2.37 Å"}, "shortest_distances_of_other_pairs_Å": {"Ga–Al": 3.86, "Al–Al": 3.86, "Ga–Ga": 3.87}, "lowest_mixture_of_other_formulas": [{"formula": "AlP", "space_group": "F-43m", "share_of_atoms": 0.667, "formation_energy_eV_per_atom": -0.746, "structure_is_from": "the Materials Project"}, {"formula": "GaP", "space_group": "F-43m", "share_of_atoms": 0.333, "formation_energy_eV_per_atom": -0.526, "structure_is_from": "the Materials Project"}], "energy_above_that_mixture_meV_per_atom": 3}, "notes_on_the_results": {"notes": ["Through its 4 P, Ga shares corners with 2 Ga (Ga–P–Ga 109°) and 10 Al. Through its 4 P, each Al shares corners with 5 Ga and 7 Al (Al–P–Al 109°).", "The formation energy is relative to α-Ga, fcc Al and black P (measured enthalpies usually start from red P or else from white P, which lies higher).", "The relaxed crystal is itself among the listed phases, one from Alexandria.", "No moments survive from a start with parallel spins.", "The band gap is indirect, from Γ to the zone-boundary point k = (0, 1, 0). The least direct gap lies at a point near k = (0, 0.93, 0). Here k is in the reciprocal axes of the conventional cell."]}, "run_times": {"relaxation_and_ground_state": ["The learned potential PET-MAD, first guess at the structure, which DFT may not use (12 atoms): 12 s on 4 vCPUs (Intel Xeon).", "r²SCAN single point, 2 runs (12 atoms): 9 s (36 k-points, spin-polarised) and 20 s (180 k-points) on 4 vCPUs (Intel Xeon 6975P-C).", "r²SCAN relaxation (12 atoms, 36 k-points, 4 steps): 17 s on 4 vCPUs (Intel Xeon Platinum 8488C).", "r²SCAN single point with band energies, 4 runs (12 atoms, 36 k-points): from 7 s (bands at 10 k-points) to 20 s (bands at 68 k-points) on 4 vCPUs, summing to 48 s.", "Together these used 7.1 vCPU-minutes."]}}